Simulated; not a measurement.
{"formula": "K2SrMnF6", "space_group": "P2_1/c", "property": "relaxed structure and formation energy", "method": {"name": "r²SCAN+U (U = 1.7 eV on Mn)", "program": "dft", "known_error": "On oxides and halides with a U in our tests, it missed measured formation enthalpies by 0.03 eV per atom and volumes by 1% on average. Its competing phases and elements may have used any of our builds. Put on one zero, their energies agreed within 0.13 meV per atom in nine of ten, but about one magnetic run in fifty ended in another state."}, "notes": ["A learned potential took the relaxation's first steps, and DFT finished it. No distortion of lower symmetry was looked for, except any that an order of spins or orbitals brings, so the crystal may be unstable against one.", "The hull is built from a list of measured and predicted phases of these elements, in the same method. Most of those were relaxed by a learned potential and then loosely by DFT, which in a few left the potential's cell as it was.", "The energies of the metals with a U, and of O₂, F₂ and Cl₂, each have a shift that is fitted to measured formation enthalpies.", "In our tests on fluorides of Cr and Co, the method favoured the metal's higher valence by about 0.2 eV per metal atom, which bears on the energy above the hull.", "A label such as F1 counts that element's sites, in the structure's order.", "The formation energy is relative to bcc K, fcc Sr (ferromagnetic in r²SCAN, unlike the real metal; the moments lower that metal by about 8 meV per Sr atom), Mn's fitted energy and F₂'s fitted energy.", "Our list of phases has no other structure of this formula, so none was compared.", "In our tests on five chlorides and bromides, the gap in r²SCAN with a U was up to 1.5 eV too narrow. We have tested no fluoride, whose gap may be several eV too narrow.", "r²SCAN+U can choose the wrong magnetic order, or give one to a crystal that really has none."], "caution": "Some of these results are doubtful; see the notes after them.", "values": {"formation_energy_eV_per_atom": -3.338, "energy_above_hull_meV_per_atom": 44, "band_gap_eV": 3.9, "gap_is_direct": false, "least_direct_gap_eV": 4.05, "density_g_per_cm3": 3.33, "volume_Å3_per_atom": 16.69, "magnetic_order": "ferromagnetic", "kind_of_order_is_decided_in_this_method": false, "net_moment_μB_per_formula_unit": 5.0, "dimensions_of_bonding": 3, "is_polar": false, "nearest_neighbours_Å": {"Mn–F": 2.12, "Sr–F": 2.39, "K–F": 2.64}, "neighbours": {"K": "8 F at 2.64 to 3.11 Å [1 more F at 3.56 Å]", "Sr": "6 F at 2.39 Å [SrF₆ octahedron]", "Mn": "6 F (4 at 2.12 and 2 at 2.14 Å) [MnF₆ octahedron]", "F1": "1 Mn at 2.12 Å, 1 Sr at 2.39 Å and 2 K at 2.64 and 2.72 Å", "F2": "1 Mn at 2.12 Å, 1 Sr at 2.39 Å and 3 K (1 at 2.65, 1 at 2.90 and 1 at 3.11 Å)", "F3": "1 Mn at 2.14 Å, 1 Sr at 2.39 Å and 3 K (1 at 2.66, 1 at 2.89 and 1 at 3.09 Å)"}, "shortest_distances_of_other_pairs_Å": {"K–Mn": 3.58, "K–Sr": 3.58}, "lowest_mixture_of_other_formulas": [{"formula": "K3Mn2F7", "space_group": "I4/mmm", "share_of_atoms": 0.6, "formation_energy_eV_per_atom": -3.021, "structure_is_from": "the Materials Project"}, {"formula": "SrF2", "space_group": "Fm-3m", "share_of_atoms": 0.3, "formation_energy_eV_per_atom": -4.254, "structure_is_from": "the Materials Project"}, {"formula": "KF", "space_group": "Fm-3m", "share_of_atoms": 0.1, "formation_energy_eV_per_atom": -2.939, "structure_is_from": "the Materials Project"}], "energy_above_that_mixture_meV_per_atom": 44}, "structure": {"cell": {"a": 6.121, "b": 6.263, "c": 10.599, "beta": 124.75}, "sites": [["K", "4e", 0.2641, 0.0465, 0.7505], ["Sr", "2a", 0, 0, 0], ["Mn", "2d", 0.5, 0, 0.5], ["F", "4e", 0.1761, 0.0324, 0.2661], ["F", "4e", 0.2689, 0.6946, 0.0461], ["F", "4e", 0.3594, 0.2228, 0.0503]], "relaxed_in": "r²SCAN+U (U = 1.7 eV on Mn)", "before_relaxation": {"source": "a calculated one from the Alexandria database", "space_group": "P2_1/c", "cell": {"a": 6.214, "b": 6.349, "c": 10.771, "beta": 124.87}, "sites": [["K", "4e", 0.2617, 0.0428, 0.7503], ["Sr", "2a", 0, 0, 0], ["Mn", "2d", 0.5, 0, 0.5], ["F", "4e", 0.1782, 0.0317, 0.2656], ["F", "4e", 0.2668, 0.6945, 0.0443], ["F", "4e", 0.3568, 0.2215, 0.0486]]}}, "notes_on_the_results": {"notes": ["The lowest orders that were compared lie within 1 meV per magnetic atom of each other, so in this method the crystal would order only below about 10 K, if at all, unless other pairs of spins couple more strongly.", "Through its 6 F, Sr shares corners with 6 Mn. Through its 6 F, Mn shares corners with 6 Sr. That count leaves out K.", "The magnetic order is undecided, since the lowest states are too close to rank with confidence.", "The gap depends on the order: in r²SCAN+U and on the same k-points, another state, with opposed spins and no net moment, has a gap that is 0.13 eV wider.", "Occupations of the d shells' natural orbitals, out of 1 for each spin, with U = 1.7 eV on Mn: Mn, majority 1.00 × 4, 0.99 and minority 0.07 × 2, 0.02 × 3.", "The band gap is indirect, from the zone-boundary point k = (0.5, 0, 0) to Γ. Both edges of the gap belong to the majority spin. The least direct gap within one spin lies at Γ. Here k is in the reciprocal axes of the conventional cell."]}, "run_times": {"relaxation_and_ground_state": ["The learned potential PET-OMat, first guess at the structure, which DFT may not use (20 atoms): 13 s on 4 vCPUs (AMD EPYC).", "r²SCAN+U single point, 4 runs (20 atoms, spin-polarised): from 14 s (24 k-points, light settings) to 19 s (36 k-points) on 4 vCPUs (Intel Xeon), summing to 61 s.", "r²SCAN+U single point, 9 runs (spin-polarised): from 7 s (40 atoms, 12 k-points, light settings) to 35 s (20 atoms, 120 k-points) on 16 vCPUs, summing to 2.2 min.", "r²SCAN+U relaxation (20 atoms, 36 k-points, spin-polarised, 5 steps): 18 s on 16 vCPUs (Intel Xeon).", "r²SCAN+U single point with band energies, 3 runs (20 atoms, 120 k-points, spin-polarised): from 17 s (bands at 15 k-points) to 33 s (bands at 86 k-points) on 16 vCPUs (Intel Xeon), summing to 78 s.", "Together these used 66 vCPU-minutes."]}}